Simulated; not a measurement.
{"formula": "K5H3Cl2", "space_group": "C2/m", "property": "effective masses", "method": {"name": "r²SCAN+rVV10 without spin–orbit coupling or phonons, as the bare bands' conductivity masses, averaged over each edge's carriers at 300 K", "program": "The DFT code and BoltzTraP2 26.3.1", "known_error": "We have no test on bands as narrow as its holes', whose masses depend strongly on the functional, and whose real carriers often hop as small polarons, while in our tests the electrons' masses of 12 semiconductors were 8% off HSE06's."}, "notes": ["A carrier's mass is the harmonic mean over directions.", "The distance to the next band is the least at one k-point, among the states within 0.1 eV of the edge.", "Coordinates of k are in the reciprocal axes of the conventional cell.", "The remaining notes are on the crystal's structure and ground state.", "The gap in r²SCAN+rVV10 is typically 20 to 30% too narrow, by our tests."], "values": {"electron_mass_mₑ": 0.74, "electron_masses_by_direction_mₑ": {"at 17° from a": 0.5, "along b": 0.65, "at 17° from the normal to the ab plane": 1.9}, "electron_density_of_states_mass_mₑ": 0.84, "effective_density_of_conduction_states_at_300_K_per_cm3": 1.9e+19, "conduction_bottom_at": "zone-boundary point k = (1, 0, −0.5)", "distance_to_the_next_conduction_band_eV": 0.81, "hole_mass_mₑ": 6.3, "hole_masses_by_direction_mₑ": {"along b": 3.7, "at 4° from a": 6.2, "at 4° from the normal to the ab plane": 20}, "hole_density_of_states_mass_mₑ": 10, "effective_density_of_valence_states_at_300_K_per_cm3": 8e+20, "valence_top_at": "near k = (0, 0.4, 0)", "distance_to_the_next_valence_band_eV": 0.13}, "structure": {"cell": {"a": 14.503, "b": 4.13, "c": 10.442, "beta": 125.22}, "sites": [["K", "2a", 0, 0, 0], ["K", "4i", 0.0875, 0, 0.4093], ["K", "4i", 0.3038, 0, 0.1864], ["H", "2d", 0, 0.5, 0.5], ["H", "4i", 0.1137, 0, 0.876], ["Cl", "4i", 0.3263, 0, 0.7323]], "relaxed_in": "r²SCAN+rVV10", "starting_structure": "a calculated one from the Alexandria database"}, "ground_state": {"method": "r²SCAN+rVV10", "program": "dft", "energy_above_hull_meV_per_atom": 21, "magnetic_order": "none"}, "run_times": {"this_property": ["r²SCAN+rVV10 single point with band energies, 5 runs (10 atoms, 40 k-points): from 5 s (bands at 58 k-points) to 15 s (bands at 294 k-points) on 16 vCPUs (Intel Xeon), summing to 57 s.", "BoltzTraP2, band interpolation and Boltzmann transport (10 atoms, 4 bands, 572 irreducible k-points): 6 s on 4 vCPUs (Intel Xeon).", "Together these used 16 vCPU-minutes."]}}